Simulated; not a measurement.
{"formula": "Ba3Al4O9", "space_group": "P-1", "property": "point defect", "of": {"defect": "Cl on O's site", "site": ["O", "2i", 0.0386, 0.7902, 0.371]}, "method": {"name": "HSE06 supercell at one k-point, with the atoms held where r²SCAN left them after a search in PBEsol, and corrected for its size", "program": "VASP 6.6.1, with our DFT code for the band gap and the permittivities, and pydefect 0.10.1 for the correction", "known_error": "Twenty donors' levels were 0.13 eV from measured ones on average, but the eight deeper than 0.1 eV were 0.3 off and the worst 1.2."}, "notes": ["Only the nearest neighbours are listed, so longer bonds may be left out.", "The remaining notes are on the crystal's structure and ground state.", "The gap in r²SCAN is typically 20 to 30% too narrow, by our tests."], "caution": "Some of these results are doubtful; see the notes after them.", "values": {"host_band_gap_eV": 5.42, "stable_charges": null, "transition_levels": [{"charges": "+1/0", "above_valence_band_eV": null, "below_conduction_band_eV": null}, {"charges": "0/-1", "above_valence_band_eV": null, "below_conduction_band_eV": null}]}, "structure": {"cell": {"a": 6.934, "b": 8.154, "c": 9.764, "alpha": 85.05, "beta": 73.61, "gamma": 73.7}, "sites": [["Ba", "2i", 0.0485, 0.0545, 0.1945], ["Ba", "2i", 0.1764, 0.5607, 0.1523], ["Ba", "2i", 0.3032, 0.2176, 0.4627], ["Al", "2i", 0.2607, 0.7221, 0.433], ["Al", "2i", 0.3338, 0.5581, 0.7323], ["Al", "2i", 0.414, 0.1848, 0.8057], ["Al", "2i", 0.4339, 0.8225, 0.9112], ["O", "2i", 0.0386, 0.7902, 0.371], ["O", "2i", 0.2044, 0.6995, 0.6196], ["O", "2i", 0.2317, 0.382, 0.7913], ["O", "2i", 0.2809, 0.0292, 0.8796], ["O", "2i", 0.2953, 0.6813, 0.8825], ["O", "2i", 0.3101, 0.2308, 0.1939], ["O", "2i", 0.3985, 0.5183, 0.3546], ["O", "2i", 0.4162, 0.7982, 0.0947], ["O", "2i", 0.4236, 0.8656, 0.3731]], "relaxed_in": "r²SCAN", "starting_structure": "a guess, made by putting other elements into another crystal's structure, and relaxing or resizing it with learned potentials"}, "ground_state": {"method": "r²SCAN", "program": "our DFT code", "energy_above_hull_meV_per_atom": 0, "magnetic_order": "none"}, "notes_on_the_results": {"notes": ["Charges from +1 to −1 were calculated, in a supercell of 96 atoms whose images lie 12.1 Å apart. There, at one mean-value k-point, away from Γ, VASP relaxed 13 defect structures with PBEsol, and then, with r²SCAN, the best at each charge that the defect held. A relaxation stops, often at its first step in the second functional, once it is predicted to gain under 4 meV more in the first or 8 meV in the second, and that gain is counted. One that runs out of steps may have up to 50 meV left. The size correction (after Kumagai and Oba) uses a static permittivity of 8.7 to 10.1 by axis. Of three sites it is on the one that is lowest at a charge of +1, by 0.75 and 1.38 eV in PBEsol. Its other charges were started only there, and on another site its levels may differ. Of the nine sites that O has, only three were calculated.", "VASP then ran HSE06 on four of the defect's structures and on the perfect cell, with the atoms held. Those are the states that were stable in r²SCAN or might become so, and the hybrid hasn't tested any other charge. The valence-band top is the perfect cell's highest level, moved by r²SCAN's step from its k-point to the true top, and the gap of 5.4 eV is HSE06's by our DFT code.", "As the Fermi level rises through the gap, the defect's charge seems to go from +1 to 0, then −1. (+1/0) isn't settled: at a charge of 0, the study in r²SCAN, with self-interaction taken out, traps its electron, and the hybrid binds it less than that study does, and by under 0.6 eV if at all, on a structure from that study. Whatever that state's energy, the charges +1 and −1 cross 5.09 eV above the valence-band top and 0.33 eV below the conduction-band bottom, so the donor level is at least that deep. (0/−1) isn't settled: at a charge of 0, the study in r²SCAN, with self-interaction taken out, traps its electron, and the hybrid binds it less than that study does, and by under 0.6 eV if at all, on a structure from that study. The charge of −1 may not be stable at all, since the state at a charge of 0 may lie lower.", "Counting from the valence-band top, the study from r²SCAN's energies, in the same gap, has (+1/0) at 4.66 eV. That study's energy at a charge of 0 isn't plain r²SCAN's, whose self-interaction tends to spread a carrier. The trapped electron's energy is taken from its orbital, as calculated in the same structure without that carrier. Not all of that study's levels are settled.", "At a charge of +1, it has 1 Al at 2.23 Å and 3 Ba at 2.91 to 3.17 Å, where O had 1 Al at 1.74 Å and 3 Ba at 2.48 to 2.74 Å, and lies 0.3 Å off the site. At a charge of −1, it has 2 Al at 2.59 to 2.69 Å, 5 O at 2.84 to 3.01 Å and 4 Ba at 2.92 to 3.18 Å, where O had 1 Al at 1.74 Å, 2 Ba at 2.48 to 2.65 Å and 2 O at 2.92 Å, and lies 1.9 Å off the site.", "With self-interaction taken out, the study in r²SCAN traps an electron 0.76 eV from the conduction-band bottom, at a charge of 0. Methods can differ by half an eV or more on such a carrier, even on one structure.", "These further numbers aren't settled. A state at a charge of 0 isn't counted, since a carrier is bound less than in r²SCAN with its self-interaction taken out. If it is counted, then by HSE06's own states, at +1, 0 and −1, (+1/0) lies 0.38 eV below the conduction-band bottom, and (0/−1) lies 0.27 eV below the conduction-band bottom.", "No starting structure put a second electron into the first one's distortion, so a state with two may lie lower than any here, which would deepen its level or add one.", "HSE06 often makes so wide a gap too narrow, by a few tenths of an eV or, in the widest, by over 2 eV, so levels may lie further from one edge or both than is given, and one just inside the true gap may be missed."]}, "run_times": {"this_property": ["Our DFT code, r²SCAN single point (32 atoms, 24 k-points): 9 s on 16 vCPUs (AMD EPYC).", "Our DFT code, HSE06 single point with band energies (32 atoms, 12 k-points, bands at 1 k-point): 2.8 min on 16 vCPUs (AMD EPYC).", "Our DFT code, r²SCAN single point with band energies (32 atoms, 48 k-points, bands at 4 k-points): 15 s on 16 vCPUs (AMD EPYC).", "Our DFT code, r²SCAN DFPT Γ-point phonons, permittivity and Born charges with their ground state (32 atoms, 24 k-points, further k-points of its own for the field's response): 89 s on 16 vCPUs (AMD EPYC).", "pydefect, finite-size charge corrections, 17 runs: 2 to 4 s each on 4 vCPUs (AMD EPYC), summing to 48 s.", "Its runs, timed or not, include those on the perfect crystal, and the semilocal search for the defect's structures."]}}